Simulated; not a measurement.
{"formula": "Cs2UCl4F2", "space_group": "P-1", "property": "magnetic ground state among collinear orders", "method": {"name": "r²SCAN+U (U = 1 eV on uranium)", "program": "dft", "known_error": "On oxides and halides of Ce and uranium we have tested it on only two measured magnets, which are too few to give its error."}, "notes": ["The moments are spins alone, and a site's is that within a sphere whose radius is about 0.4 of its atom's shortest bond.", "The values with spin–orbit coupling rest on a further run, with no atom moved and the spins started along c. All the others leave it out. A small change in an actinide's spin doesn't show that the coupling matters little.", "The moments on uranium are the spins alone, without the orbital moment, which opposes the spin and is usually as large or larger. The real moments on uranium, and their order, may be quite different, or they may vanish.", "In our tests on UO₂, CeO₂ and CeF₃, the gap in r²SCAN+U was about 1 to 3 eV too narrow (against the measured gaps in Chen and Kaltsoyannis, J. Phys. Chem. C 126, 11426, 2022; Lukens et al., Chemical Science, 2023; and Itoh et al., Journal of Luminescence, 2009).", "With spin–orbit coupling a gap in r²SCAN+U is usually too narrow, so it needn't be nearer the real one than the gap without."], "caution": "Some of these results are doubtful; see the notes after them.", "structure": {"cell": {"a": 5.884, "b": 7.204, "c": 7.21, "alpha": 65.5, "beta": 82.41, "gamma": 81.15}, "sites": [["Cs", "2i", 0.321, 0.345, 0.3242], ["U", "1a", 0, 0, 0], ["Cl", "2i", 0.1982, 0.8562, 0.3562], ["Cl", "2i", 0.2111, 0.3453, 0.8438], ["F", "2i", 0.2676, 0.8376, 0.8892]], "relaxed_in": "r²SCAN+U (U = 1 eV on uranium)", "starting_structure": "a calculated one, made by putting other elements into a structure from the Materials Project or the Crystallography Open Database and relaxing it with the learned potential PET-OMat"}, "values": {"magnetic_order": "ferromagnetic", "kind_of_order_is_decided_in_this_method": false, "net_moment_μB_per_formula_unit": 2.0, "magnetisation_T": 0.085, "site_moments_μB": {"U": 1.6, "F": -0.03}, "with_spin_orbit": {"sizes_of_spin_moments_μB": {"U": 1.5}, "net_spin_moment_μB_per_formula_unit": 1.89}, "without_it_on_the_same_k_points": {"sizes_of_spin_moments_μB": {"U": 1.6}, "net_spin_moment_μB_per_formula_unit": 2.0}, "list_of_orders": [{"order": "spins opposed in none of the U–U pairs at 5.88 Å and all at 7.21 Å", "energy_meV_per_magnetic_atom": -0.1}, {"order": "spins opposed in all of the U–U pairs at 5.88 Å and none at 7.21 Å", "energy_meV_per_magnetic_atom": 0.0}, {"order": "spins opposed in none of the U–U pairs at 5.88 Å and half at 7.21 Å", "energy_meV_per_magnetic_atom": 0.0}, {"order": "spins opposed in all of the U–U pairs at 5.88 Å and all at 7.21 Å", "energy_meV_per_magnetic_atom": 0.0}, {"order": "parallel spins", "energy_meV_per_magnetic_atom": 0}]}, "ground_state": {"method": "r²SCAN+U", "program": "dft", "energy_above_hull_meV_per_atom": 10}, "notes_on_the_results": {"notes": ["By their coarse meshes of k-points, the list's energies can be several meV off.", "The lowest orders that were compared lie within 1 meV per magnetic atom of each other, so in this method the crystal would order only below about 10 K, if at all, unless other pairs of spins couple more strongly.", "The crystal's relaxation began in space group C2/m with 9 atoms in the primitive cell, and didn't keep that symmetry.", "The magnetic order is undecided, since the lowest states are too close to rank with confidence. One of them has opposed spins and no net moment, and the values are for another.", "This is the lowest state found from nine collinear starts. The list's distances and energies, per U, are from rougher runs with fewer k-points, on the structure relaxed from parallel spins. With the full k-points, and relaxed only where that promised a gain, the best other state lies within 0.1 meV per U of it. The list leaves out further states, from 0.0 up.", "The electrons with a U may settle in several states, and this is the lowest that a search found in this cell. The orbitals with a U have less symmetry than the starting structure, and the atoms were free to follow. An order of f orbitals can distort a crystal far more here than it really does."]}}